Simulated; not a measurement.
{"formula": "Y5In2Si2", "space_group": "Cmce", "property": "orbital make-up of the electronic states", "method": {"name": "r²SCAN, with Löwdin's projections of the states", "program": "our DFT code", "known_error": "In our tests on 61 crystals, our DFT code and VASP agreed within 0.05 eV on a centre and 1 point on a share nine times in ten, but another choice of orbitals often changes a share by 10 to 60% of itself, and typically moves a centre by 0.1 eV, or by 0.3 for an early metal's d and 0.7 for a metal's p."}, "notes": ["Our DFT code projects the states on free atoms' orbitals, made orthogonal by Löwdin's method, and our own script averages over energy, so counts and shares are approximate.", "A shell's centre is the mean energy of the middle 80% of its filled states, over all its element's atoms, and its marks are the means around their 10% and 90% points. Its count includes its share of the bonds, so a formally empty shell has one too.", "Energies are from the Fermi level, and states are counted down to −17 eV. A shell may have gaps between its marks, so its centre is a mean and needn't be a level. Weight in a distant band can pull a mark far out, and the centre too.", "Densities of states are of both spins, and are converged to about 5%, except beside narrow peaks and in dips. Those at the Fermi level are averaged over about 0.1 eV, so beside a steep edge they take in its tail.", "The rest of the states lies in shells that aren't named, such as most elements' outer s, or in no orbital, as between the atoms. Most metals' empty p shells aren't projected on, so their neighbours' counts and shares take in part of that weight.", "The d shell of Y is wide enough to take in part of the neighbours' states, so its weight in the filled states and at the Fermi level can be too high.", "These states are calculated without spin–orbit coupling, which would split In 5p."], "values": {"filled_shells": {"Y 4d": {"electrons_per_atom": 2.0, "centre_eV": -1.8, "lower_mark_eV": -5.7, "upper_mark_eV": -0.2}, "In 5s": {"electrons_per_atom": 1.2, "centre_eV": -5.54, "lower_mark_eV": -6.6, "upper_mark_eV": -3.4}, "In 5p": {"electrons_per_atom": 2.3, "centre_eV": -1.52, "lower_mark_eV": -3.9, "upper_mark_eV": -0.4}, "Si 3p": {"electrons_per_atom": 3.1, "centre_eV": -2.37, "lower_mark_eV": -4.3, "upper_mark_eV": -1.0}}, "states_at_the_fermi_level_per_eV_per_atom": 0.81, "mean_states_per_eV_per_atom_in_ranges_from_the_fermi_level": {"−1.5 to 0 eV": 0.71, "−0.3 to 0 eV": 0.79, "0 to 0.3 eV": 0.67, "0 to 1.5 eV": 0.68}, "shares_at_the_fermi_level_percent": {"Y 4d": 69, "In 5p": 20, "Si 3p": 5, "In 5s": 1, "the rest": 5}, "states_at_the_fermi_level_per_eV_per_atom_of_its_element": {"Y 4d": 1.0, "In 5s": 0.044, "In 5p": 0.74, "Si 3p": 0.18}}, "structure": {"cell": {"a": 15.7, "b": 7.715, "c": 7.675}, "sites": [["Y", "4a", 0, 0, 0], ["Y", "16g", 0.1257, 0.1822, 0.3218], ["In", "8d", 0.2192, 0, 0], ["Si", "8f", 0, 0.1189, 0.6218]], "relaxed_in": "r²SCAN", "starting_structure": "a calculated one from the Alexandria database"}, "ground_state": {"method": "r²SCAN", "program": "our DFT code", "energy_above_hull_meV_per_atom": 58, "magnetic_order": "none"}, "notes_on_the_results": {"notes": ["Within 1.5 eV of the Fermi level the density of states, per eV and atom and averaged over about 0.1 eV, is highest (1.10) at −1.35 eV. It stays above half of that from −1.98 to −0.88 eV, which reaches beyond those 1.5 eV. Within 1.5 eV of the Fermi level it is lowest (0.39) at −0.60 eV."]}, "run_times": {"this_property": ["Our DFT code, r²SCAN single point with density of states (18 atoms, 5×5×5 k-mesh, 900-point k-mesh for the density of states): 55 s on 16 vCPUs (AMD EPYC)."]}}